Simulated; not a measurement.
{"formula": "RaSr3Br8", "space_group": "I4/mmm", "property": "spin–orbit splittings at the band edges", "method": {"name": "r²SCAN with spin–orbit coupling", "program": "dft", "known_error": "In our tests on 11 semiconductors with no atom heavier than tellurium, r²SCAN's split-off energies were typically 5% under the measured ones (in Carrier and Wei, arXiv:cond-mat/0403409), while its gaps are usually too narrow, and its spin splittings have had only one test against measurement (Sakano et al., arXiv:1205.3005)."}, "notes": ["The bands, and so the gap, were made self-consistent with spin–orbit coupling, with no atom moved.", "The crystal has an inversion, which with time reversal keeps every level twofold, so no band's spins are split.", "The remaining notes are on the crystal's structure and ground state.", "Nearly all the compounds of Ra from which the hull is built are copies of like elements' compounds, so a missing competing phase is likelier than usual.", "The gap of a halide in r²SCAN+rVV10 is typically 25 to 35% too narrow, by our tests."], "structure": {"cell": {"a": 7.485, "c": 14.949}, "sites": [["Ra", "2a", 0, 0, 0], ["Sr", "2b", 0, 0, 0.5], ["Sr", "4d", 0, 0.5, 0.25], ["Br", "16m", 0.2424, 0.2424, 0.3714]], "relaxed_in": "r²SCAN+rVV10", "starting_structure": "a guess, made by putting other elements into another crystal's structure, with its cell estimated from like compounds, by learned potentials and a fit to DFT's volumes"}, "values": {"r²SCAN_gap_without_the_coupling_eV": 4.82, "r²SCAN_gap_with_the_coupling_eV": 4.8, "valence_top_at": "Γ", "conduction_bottom_at": "Γ", "valence_spin_splitting_meV": 0, "valence_spin_splitting_coefficient_α_eV_Å": 0, "conduction_spin_splitting_meV": 0, "conduction_spin_splitting_coefficient_α_eV_Å": 0}, "ground_state": {"method": "r²SCAN+rVV10", "program": "dft", "energy_above_hull_meV_per_atom": 33, "magnetic_order": "none"}, "notes_on_the_results": {"notes": ["Without the coupling, neither edge is a threefold level that lies clear of the other bands, so no split-off energy is given."]}, "run_times": {"this_property": ["r²SCAN single point, 2 runs (12 atoms): 13 s (3×3×3 k-mesh) and 22 s (5×5×5 k-mesh) on 4 vCPUs (Intel Xeon).", "r²SCAN single point with band energies, 3 runs (12 atoms, 3×3×3 k-mesh): from 13 s (bands at 5 k-points) to 34 s (bands at 40 k-points) on 4 vCPUs (Intel Xeon), summing to 65 s.", "r²SCAN+SOC single point with band energies (12 atoms, 3×3×3 k-mesh, with a search for the band edges over many further k-points): 80 s on 16 vCPUs (AMD EPYC).", "Together these used 28 vCPU-minutes."]}}